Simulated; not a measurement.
{"formula": "BiNiTe", "space_group": "P3m1", "property": "Bader charges", "method": {"name": "r²SCAN+rVV10, with Bader's analysis of the density", "program": "our DFT code", "known_error": "In our tests on over 100 crystals, our DFT code's and VASP's mean charges of an element differed by 0.01 e in the median, and by about 0.3 e at most, in perchlorates, where our DFT code's match a calculation with all the electrons."}, "notes": ["A Bader charge is not an oxidation state: in a salt it's usually smaller, and in an alloy it also counts how the atoms share the space.", "Our own script averages the atoms' charges, and gives any maximum of the density on a bond between two like atoms of a non-metal or metalloid to those atoms.", "Electrons between the atoms, as in an electride, count as an atom's unless the density has a maximum there.", "The values leave out spin–orbit coupling."], "values": {"mean_charges_e": {"Bi": 0.38, "Ni": -0.17, "Te": -0.22}, "mean_basin_volumes_Å3": {"Bi": 27.8, "Ni": 13.8, "Te": 29.1}}, "structure": {"cell": {"a": 3.913, "c": 5.333}, "sites": [["Bi", "1a", 0, 0, 0], ["Ni", "1b", "1/3", "2/3", 0.264], ["Te", "1c", "2/3", "1/3", 0.4791]], "relaxed_in": "r²SCAN+rVV10", "starting_structure": "a calculated one from the Alexandria database"}, "ground_state": {"method": "r²SCAN+rVV10", "program": "our DFT code", "energy_above_hull_meV_per_atom": 0, "magnetic_order": "none"}, "run_times": {"this_property": ["Our DFT code, r²SCAN+rVV10 single point with Bader charges (3 atoms, 3,757 k-points): 32 s on 4 vCPUs (AMD EPYC)."]}}